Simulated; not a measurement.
{"formula": "CuS", "space_group": "P6_3/mmc", "property": "the optical frequencies, with the atoms that move in each", "method": {"name": "lattice dynamics at Γ, starting from the crystal as relaxed in B3LYP", "program": "our DFT code", "run_in": "B3LYP", "as_run": ["Our DFT code calculated the vibrations at Γ from displacements in B3LYP, for the relaxed crystal. No second code here has checked a metal's vibrations in a hybrid."], "in_general": "The harmonic frequencies at the zone centre of the primitive cell are calculated in the ground state's own method and magnetic order, for a metal or an insulator. They leave out the longitudinal shift, anharmonicity and the rest of the zone, so they can't show that a crystal is stable. Against 15 or more crystals' measurements, r²SCAN's and HSE06's highest frequency was typically 2 or 3% off, more if soft. Our DFT code gives the force constants, or VASP the forces on displaced atoms, from which our own scripts take them. The scripts impose the crystal's symmetry and the acoustic sum rule, and find the modes."}, "notes": ["Our DFT code calculated the vibrations at Γ from displacements in B3LYP, for the relaxed crystal. No second code here has checked a metal's vibrations in a hybrid."], "values": {"lowest_optical_vibration_at_Γ_in_cm⁻¹": 28, "highest_vibration_at_Γ_without_the_longitudinal_shift_in_cm⁻¹": 475}, "structure": {"cell": {"a": 3.869, "c": 16.821}, "sites": [["Cu", "2c", "1/3", "2/3", 0.25], ["Cu", "4f", "1/3", "2/3", 0.6055], ["S", "2d", "1/3", "2/3", 0.75], ["S", "4e", 0, 0, 0.0621]], "relaxed_in": "B3LYP", "starting_structure": "a measured one from the Crystallography Open Database"}, "notes_on_the_results": {"notes": ["Optical vibrations at Γ in cm⁻¹, each with the element that has the largest share of its kinetic energy: 28 (×2, 68% Cu), 31 (×2, 68% Cu), 34 (×2, 70% Cu), 62 (100% Cu), 65 (×2, 85% Cu), 68 (95% Cu), 69 (×2, 84% Cu), 93 (79% Cu), 101 (93% Cu), 112 (100% Cu), 164 (62% S), 194 (79% S), 204 (×2, 68% S), 206 (×2, 68% S), 221 (92% S), 238 (100% S), 241 (×2, 85% S), 246 (×2, 84% S), 303 (×2, 68% S), 313 (×2, 68% S), 473 (100% S), 475 (100% S).", "Each element's frequency in cm⁻¹, if one of its atoms moved in every primitive cell, all in step, with the other atoms held, as a root mean square over sites and directions: Cu 127 and S 256. That leaves out the forces between an atom and its own copies, the nearest 3.9 Å away, so an atom that moved alone could be far faster. The root mean square of all the frequencies at Γ, with the three acoustic ones as zero, is 202 cm⁻¹."]}, "run_times": {"this_calculation": ["Our DFT code, B3LYP finite-difference Γ-point phonons with their ground state (12 atoms, 507 k-points): 46 min on 32 vCPUs (AMD EPYC).", "Our DFT code, r²SCAN single point with band energies (12 atoms, 300 k-points, bands at 114 k-points): 12 s on 16 vCPUs (Intel Xeon).", "Together these used 25 vCPU-hours."]}}